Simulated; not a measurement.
{"step": "Zn(acac)* → Zn* + acac*", "abbreviations": {"acac": "acetylacetonate, C5H7O2"}, "face": "Mo(110)", "about": "Part of a network of reactions for the thermal atomic layer deposition of Mo on itself. The slab was cut from the crystal at rev-vdW-DF2's lattice (a = 3.149 Å), and is 6.7 Å thick, with its lowest 50% of atoms held. In rev-vdW-DF2's tests of this slab with Cl, CO and an adatom, a finer k-mesh than the energies' moved an energy of adsorption by up to 0.03 eV (1.5%), a wider cell (where the site was the same) by 0.02 eV (0.8%), and more held layers by 0.02 eV (0.9%), where the percentages are of those energies' mean size. ", "method": "Plane-wave PAW DFT in our DFT code. rev-vdW-DF2 made the structures and vibrations, from starts that learned potentials proposed, and r²SCAN+rVV10, optB88-vdW and RPBE are single points on those structures. optB88-vdW is close kin to rev-vdW-DF2, so their agreement shows little, and RPBE has no dispersion, so it binds large fragments too weakly. A star marks what is adsorbed. Each fragment is alone in its cell on a clean face, where a film that grows is crowded and rough. Energies are electronic, with no zero-point energy unless they say so. The slab is Mo64, with its lowest 32 atoms held, in a cell of 1.12 nm² by 25 Å, with a dipole correction. Its k-mesh is 2×2 shifted for structures and 3×3 for energies, which are extrapolated from a Gaussian smearing of 0.2 eV. Each energy had a search for lower electronic states. rev-vdW-DF2's also tested for a magnet, and the other methods have spin only where it found one. Wavenumbers are with the slab held still, so by the reduced mass the stretch of a bond to one of its atoms is too low, by up to about half where that atom is much the lighter. Reactants and products are each at their lowest found, and apart, from runs that aren't among those timed here. Atoms count as bonded within 1.22 times the sum of their covalent radii plus 0.1 Å, and hollows of different stacking aren't told apart.", "search": "The learned potential PET-MAD began 32 scans, and refined the lowest. Another learned potential climbed from 32 copies of the lowest tops. DFT tried 2 of the lowest paths, and a lower one may exist. Moves between sites and conformers are taken to be faster than the step. One calculator jumped between all these structures, which is the likely cause of any warning on its trajectory's energy.", "known_errors": ["Against 15 barriers of small molecules on Ru, Rh, Ir and NiAl, derived from measurements (three are those of functionals that match molecular beams, one of them RPBE), the mean absolute error was 0.41 eV (46% of the mean size) in rev-vdW-DF2, 0.50 (55%) in r²SCAN+rVV10, 0.35 (39%) in optB88-vdW and 0.16 (18%) in RPBE. On average rev-vdW-DF2 put the 7 from the gas 0.56 eV (77%) too low, the 5 splittings on the surface 0.29 eV (31%) too low and the 3 recombinations 0.28 eV (22%) too high. In rev-vdW-DF2, 29 differences between them of over 0.2 eV (0.87 on average) were 58% off, and 86% had the right sign. So rev-vdW-DF2 missed our pass mark (0.2 eV and 25%, with differences under 50% off and 85% right in sign). RPBE met it. Trends between faces are barely tested. No measured case had a halogen, a precursor or a large ligand, or was on Mo or a silicide.", "In all 26 whole reactions that were checked against tabulated enthalpies (of metal halides, carbonyls and RuO₄), all four methods put the way from the gaseous precursor to the film too far uphill, by a mean 1.6 to 1.9 eV a molecule (47% to 57% of the mean size). Their spread doesn't show this error, and how it's shared among the steps is unknown.", "A random 162 steps were searched again on PET-MAD alone, about three times as hard and from another seed. In rev-vdW-DF2 its top was over 0.1 eV lower (about 14% of a typical barrier) in 24, and that much higher in 11. Only 10 of the lower ones were converged saddles that lead to the products, and those were at most 0.5 eV lower.", "As a test of the program alone, VASP made r²SCAN+rVV10 single points on the same structures for 1099 steps of smaller fragments without spin. Its barriers differed from our DFT code's by a mean 0.004 eV (0.6% of their mean size), and by at most 0.03."], "outcome": "On the lowest proposed path DFT found no saddle, and its start relaxed straight to the products. The top is no stationary point: DFT relaxed it with its reacting coordinates held where PET-MAD's path was highest, and with springs on any other bond within the adsorbate that was about to part.", "rates": {"about": "By transition-state theory, at kT/h over the highest in free energy of the top and the two sides, with no tunnelling, diffusion or count of equivalent paths. Where two fragments meet, a constant is per site, and is to be multiplied by both coverages. The adsorbate's atoms vibrate harmonically on a rigid slab, with imaginary modes and those under 50 cm⁻¹ raised to that, which understates the entropy of what is loosely bound.", "°C": [200, 300, 400], "backward": {"rev-vdW-DF2_zero_point_change_to_the_top_eV": -0.01, "rev-vdW-DF2_prefactor_over_the_top_at_300_°C_per_s": "1.7e+12", "log10_rate_constant_per_s": {"rev-vdW-DF2": [9.1, 9.7, 10.1], "r²SCAN+rVV10": [9.2, 9.7, 10.1], "optB88-vdW": [9.1, 9.6, 10.0], "RPBE": [8.2, 8.9, 9.4], "range": [1.0, 0.8, 0.7], "range_without_RPBE": [0.1, 0.1, 0.1]}}}, "in_rev-vdW-DF2": {"apart": {"Zn*": "Zn to 4 Mo", "acac*": "C to 1 Mo (×2); O to 2 Mo (×2); C to 2 Mo"}, "along_the_path": {"top": {"eV_against_the_top_on_the_structures_mesh": 0.0, "parting_Zn1–O7_Å": 2.27, "bonded": "Zn to 3 Mo; C to 1 Mo (×2); O to 2 Mo; C to 2 Mo; O to 3 Mo"}, "after": {"eV_against_the_top_on_the_structures_mesh": -0.33, "parting_Zn1–O7_Å": 4.26, "bonded": "Zn to 4 Mo; C to 1 Mo (×2); O to 2 Mo (×2); C to 2 Mo"}}, "at_the_top": {"bonds_to_the_slab_Å": {"Zn1–Mo(s)": [2.67, 2.72, 2.86], "C6–Mo(s)": [2.24], "O7–Mo(s)": [2.16, 2.2], "C8–Mo(s)": [2.47, 2.55], "C10–Mo(s)": [2.18], "O15–Mo(s)": [2.11, 2.17, 2.48]}, "own_bonds_Å": {"C2–C6": 1.51, "Zn1–O7": 2.27, "C6–O7": 1.43, "C6–C8": 1.47, "C8–C10": 1.46, "C10–C11": 1.5, "C10–O15": 1.41}, "bader_charge_e": -1.6, "bader_charges_e": {"Zn1": 0.12, "C2": 0.03, "C6": 0.25, "O7": -1.1, "C8": -0.21, "C10": 0.29, "C11": 0.04, "O15": -1.1}, "work_function_eV": {"clean": 4.84, "with_it": 4.02}, "d_band_centre_of_the_bonded_atoms_when_clean_eV": -0.21, "largest_move_of_a_slab_atom_Å": 0.17, "wavenumbers_cm-1": "60 75 92 117 138 142 144 179 220 228 248 264 269 356 374 400 449 498 543 626 761 786 857 906 977 999 1011 1046 1121 1178 1213 1343 1351 1373 1402 1414 1424 1429 2887 2895 2946 2965 3016 3024 3043", "structure_Å": "Zn1 0.00 0.00 2.18; C2 -0.39 -3.68 3.22; H3 -1.36 -3.25 2.95; H4 -0.53 -4.75 3.41; H5 -0.03 -3.19 4.15; C6 0.61 -3.48 2.10; O7 0.75 -2.10 1.75; C8 1.86 -4.23 2.18; H9 1.76 -5.17 2.74; C10 3.25 -3.79 2.15; C11 4.22 -4.16 3.22; H12 4.07 -3.54 4.12; H13 5.26 -4.02 2.87; H14 4.10 -5.22 3.50; O15 3.50 -2.54 1.54; Mo(s) -0.52 -1.81 0.03; Mo(s) -1.42 0.73 0.04; Mo(s) 1.38 0.78 -0.02; Mo(s) 0.42 -4.45 0.08; Mo(s) 2.17 -1.74 0.11; Mo(s) 3.17 -4.54 0.11; Mo(s) 4.97 -1.90 0.08"}}, "notes": ["Zn(acac)* has no energy, as it relaxed to Zn* + acac*."], "run_times": ["a search for a fragment's poses with the learned potential PET-MAD (79 atoms): 526 s on 16 vCPUs (AMD EPYC).", "a search for a step's saddles with the learned potential PET-MAD (79 atoms): 877 s on 16 vCPUs (Intel Xeon).", "rev-vdW-DF2 search for a saddle and its ends in our DFT code, with the learned potential PET-MAD choosing the steps, 2 runs (79 atoms): 727 to 860 s each on 16 vCPUs (Intel Xeon).", "rev-vdW-DF2 relaxation of a slab in our DFT code (64 atoms): 29 s on 16 vCPUs (AMD EPYC).", "rev-vdW-DF2 single point on a slab in our DFT code, with a search for lower electronic states, 3 runs (64 to 79 atoms): 20 to 1,213 s each on 16 vCPUs (AMD EPYC, Intel Xeon).", "r²SCAN+rVV10 single point on a slab in our DFT code, with a search for lower electronic states, 2 runs (64 to 79 atoms): 166 to 254 s each on 16 vCPUs (AMD EPYC, Intel Xeon).", "optB88-vdW single point on a slab in our DFT code, with a search for lower electronic states, 2 runs (64 to 79 atoms): 41 to 106 s each on 16 vCPUs (AMD EPYC).", "RPBE single point on a slab in our DFT code, with a search for lower electronic states, 2 runs (64 to 79 atoms): 45 to 52 s each on 16 vCPUs (AMD EPYC).", "searches for saddles and their ends with a learned potential, and not DFT (79 atoms): 28 s on one shared H100.", "rev-vdW-DF2 force constants of an adsorbate by finite differences in our DFT code, 3 runs (79 atoms): 429 to 526 s each on 16 vCPUs (AMD EPYC)."]}